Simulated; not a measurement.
{"kind": "the pinning of a ferroelectric domain wall by a point defect", "material": "ZnO", "phase": "wurtzite (P6₃mc), whose non-polar parent has flat hexagonal layers. That phase is assumed, and needn't be the stable one, nor switch in practice", "condition": "on its own relaxed lattice", "wall": "180° wall on (11-20), the armchair inversion boundary", "defect": "a vacancy of O, neutral", "site": "at (0.667, 0.333, 0) of the non-polar parent's cell", "method": "Plane-wave PAW DFT at 0 K, with no applied field and no zero-point energy, in our DFT code, whose builds are named with the runs below. The main method is r²SCAN+rVV10, on whose forces the structures were relaxed. The periodic cell has 240 sites and two walls, and is 24 Å long. Its vectors are held at the clean cell's, midway through a step. The defect repeats every 10.4 Å along the wall, one to 116 Å², and every energy is for that area. One wall was put at 6 places, 1.6 Å apart. At each, the defect began on its own site, wherever the switching had carried that, and its diffusion wasn't searched. Deep in a domain the defect lies 7.3 Å or more from either wall. Each time DFT relaxed it, the learned potential PET-MAD then relaxed 11 shaken copies, and DFT tried the lowest other forms that it found, and those from the wall's other places, if any. A wall's stated distance leaves out any slide or lean of under a fifth of a step. At its lowest place, the host's moves and any empty site count from a clean cell whose wall lies only about there, which can shift them by 0.1 Å or more. A climbing elastic band joins each place to the next. It began on the clean wall's path, and on another too where PET-MAD found a lower one from other orders of the moving rows. The wall was held flat, so that all the rows of atoms in one plane reverse together, and PET-MAD proposed the band's steps. A wall that moves row by row meets lower barriers. The values in r²SCAN, PBEsol, LDA and HSE06 are single points on the main method's structures, stretched to each one's own lattice, which tend to agree better than separate relaxations would. Our DFT code's energies are on a shifted 2×2×1 k-mesh, at a cutoff of 540 eV (510 in HSE06). Its search for lower electronic states was on for each of those points. They began as closed shells, and all of the main method's were also tested with spin.", "numerical_checks": "For 55 cases in AlN, GaN and ZnO, a cell of 1.5 or 2 times the area, with longer columns, changed 54 bindings by 0.012 eV on average (7% of their mean size, and 0.15 eV at most, though some under 0.04 eV rose by half or more), and one by 0.22 eV, or 46% (GaN's N vacancy with a charge of +3, which took another form in the wider cell). But the barrier through the defect, less the clean wall's, fell in 46 of the 47 that have one, on average by about 100% of its mean size, and in nine enough to change its sign. For three defects in PbTiO₃, at 2.25 times the area, those two changes were 27% and 87%. For six at HfO₂'s Pbca wall, at twice the area, they were 7% and 104%, and for a charged vacancy the second changed sign. At another of HfO₂'s (010) walls three bindings fell by 8 to 38%, most for a charged vacancy that had held the wall partway through a step. So barriers, and such bindings, hold only for the cell that is named. Other walls of fluorites, and the niobates, hadn't been compared so. In 16 cases VASP's bindings on the same structures differed by 4% on average. Three times as many shaken copies changed none of 15 defects in AlN, HfO₂ and PbTiO₃ by over 1 meV, but shakes can miss a lower form altogether. Only fluorites can have had such starts, and the method says if they did. ", "series": ["The 180° wall on (11-20), the armchair inversion boundary, in ZnO, on its own relaxed lattice, with a defect at (0.667, 0.333, 0) of the non-polar parent's cell, in a supercell of 240 sites, changing the defect"], "lab_check": "No measured barrier or binding energy was found, nor any directly measured wall energy, so those are unchecked. The main method met five of six marks on walls' structure and gap, which were set beforehand. At GaN's (10-10) wall one domain's Ga layers lie 7.5 pm along c from the other's N layers, against a measured 8 ± 1 (7% less), and the wall expands by 4.7 pm, against 0 ± 4, which is the miss (1.7% of the planes' spacing; Labat et al., doi:10.1021/acsnano.5b03857). That plane is lower than (11-20), as is seen. The gap there is unchanged within 0.4%, where luminescence suggests a fall of 0.55% (arXiv:1607.04036). That met its mark only barely, so small changes of a gap shouldn't be trusted. In GaN with 31% Sc, the steps between facing columns are 2% larger for the metals, and 15% smaller for N, than those imaged in a film that its authors modelled at that share (arXiv:2312.08645).", "frame": "The wall lies in the xy plane, with the domain A above it and B below, and a step moves it upwards, so that B grows. From the non-polar parent, A's cations are shifted against its anions towards +x, and B's towards −x, and at a 90° wall both towards +z as well. A row is a line of atoms along x.", "meanings": "The binding energy is how far the lowest of the wall's places lies below the defect deep in the domain that it prefers. It's about zero or negative for a defect that repels the wall. The highest climb is the largest rise from any place to a later one as the wall passes, where steps beyond those calculated are taken to have the clean barrier.", "binding_energy_eV": {"r²SCAN+rVV10": 0.097, "r²SCAN": 0.104, "PBEsol": 0.101, "LDA": 0.107, "HSE06": 0.112}, "energy_deep_in_B_less_that_deep_in_A_eV": {"r²SCAN+rVV10": 0.0, "r²SCAN": 0.0, "PBEsol": 0.0, "LDA": 0.0, "HSE06": 0.0}, "clean_wall's_barrier_eV": {"r²SCAN+rVV10": 0.975, "r²SCAN": 0.966, "PBEsol": 0.956, "LDA": 1.039, "HSE06": 0.965}, "barrier_of_the_step_through_the_defect_upwards_and_downwards_eV": {"r²SCAN+rVV10": [0.939, 0.939], "r²SCAN": [0.941, 0.941], "PBEsol": [0.956, 0.957], "LDA": [1.037, 1.038], "HSE06": [0.959, 0.957]}, "highest_climb_to_pass_the_defect_upwards_and_downwards_eV": {"r²SCAN+rVV10": [1.072, 1.072], "r²SCAN": [1.07, 1.07], "PBEsol": [1.058, 1.058], "LDA": [1.146, 1.146], "HSE06": [1.077, 1.078]}, "agreement": "The methods agree on the sign of the defect's binding energy to the wall, and span 13% of the largest value. The methods include one that is about zero for the barrier of the step through the defect, as the mean of its two directions, less the clean wall's, and span 100% of the largest value. The methods agree on the sign of the highest climb to pass the defect, in the harder direction, less the clean wall's barrier, and span 14% of the largest value.", "as_the_wall_passes": {"states": ["defect deep in A", "wall 4.0 Å below the defect", "top of band 1", "wall 2.4 Å below the defect", "top of band 2", "wall 0.8 Å below the defect", "top of band 3", "wall 0.8 Å above the defect", "top of band 4", "wall 2.4 Å above the defect", "top of band 5", "wall 4.0 Å above the defect", "defect deep in B"], "energies_eV": {"r²SCAN+rVV10": [0.0, -0.002, 0.905, -0.066, 0.855, -0.097, 0.842, -0.097, 0.856, -0.066, 0.942, -0.002, 0.0], "r²SCAN": [0.0, -0.001, 0.901, -0.061, 0.846, -0.104, 0.837, -0.104, 0.847, -0.061, 0.938, -0.002, 0.0], "PBEsol": [0.0, -0.002, 0.893, -0.058, 0.839, -0.101, 0.855, -0.102, 0.84, -0.058, 0.929, -0.002, 0.0], "LDA": [0.0, -0.002, 0.965, -0.068, 0.908, -0.106, 0.931, -0.107, 0.909, -0.068, 1.006, -0.002, 0.0], "HSE06": [0.0, 0.001, 0.919, -0.044, 0.86, -0.113, 0.846, -0.111, 0.86, -0.045, 0.951, 0.001, 0.0]}}, "in_r²SCAN+rVV10": {"clean_wall_energy_mJ_per_m2": 213, "single_domain": {"lattice_Å": {"a": 3.226, "c": 5.195}, "change_of_polarisation_as_the_wall_passes_by_Berry_phases_µC_per_cm2": 170.3}, "deep_in_A": {"a vacancy of O": {"distances_of_the_nearest_counter_ions_from_the_empty_site_Å": [1.71, 1.72, 1.72, 1.72, 3.25]}, "furthest_move_of_a_host_atom": "Zn, by 0.25 Å"}, "deep_in_B": {"a vacancy of O": {"distances_of_the_nearest_counter_ions_from_the_empty_site_Å": [1.71, 1.71, 1.72, 1.72, 3.25]}, "furthest_move_of_a_host_atom": "Zn, by 0.25 Å"}, "at_the_lowest_of_the_wall's_places": {"a vacancy of O": {"distances_of_the_nearest_counter_ions_from_the_empty_site_Å": [1.64, 1.68, 1.74, 1.8, 3.2]}, "furthest_move_of_a_host_atom": "Zn, by 0.29 Å"}}, "from_the_last_filled_level_to_the_first_empty_one_on_the_k-mesh_deep_in_A_deep_in_B_and_at_the_lowest_place_eV": {"r²SCAN+rVV10": [1.9, 1.9, 1.8], "HSE06": [2.73, 2.73, 2.61], "with_the_walls_and_no_defect": {"r²SCAN+rVV10": 1.92, "HSE06": 3.17}}, "structure_in_r²SCAN+rVV10": {"about": "The atoms within 3.9 Å of the defect at the lowest of the wall's places, in Å from it.", "atoms": ["Zn -0.495 -1.563 0.001", "Zn -0.522 0.802 -1.377", "Zn -0.022 0.835 1.524", "Zn 1.802 -0.059 -0.069", "O 2.006 0.899 1.647", "O -2.517 -1.801 -0.019", "O -2.501 0.930 -1.571", "O 0.008 2.709 -1.569", "O 0.013 0.012 -3.133", "O 0.008 -2.730 -1.537", "O 2.568 -1.831 -0.004", "O 2.584 0.906 -1.577", "Zn -3.198 0.004 -0.005", "O -0.480 -2.723 1.635", "O -0.526 2.710 1.669", "O -0.552 0.011 3.229", "O -3.156 0.945 1.717", "Zn -0.610 -1.855 -3.192", "Zn 1.979 2.778 -1.599", "Zn 1.978 -2.797 -1.599", "Zn 0.073 -1.854 3.295", "Zn 1.984 -0.010 -3.219", "Zn -0.569 3.739 -0.013"]}, "run_times": ["r²SCAN+rVV10 relaxation of the unit cell in our DFT code, with starts or steps proposed by the learned potential PET-MAD, and its Berry phases (4 atoms): 22 s on 8 vCPUs (AMD EPYC).", "r²SCAN+rVV10 relaxations and elastic bands of a clean wall in our DFT code, with starts or steps proposed by the learned potential PET-MAD (60 atoms): 844 s on 8 vCPUs (AMD EPYC).", "r²SCAN+rVV10 single points in our DFT code, with a search for lower electronic states (60 atoms): 84 s on 8 vCPUs (AMD EPYC).", "r²SCAN+rVV10 relaxations and elastic bands of the clean wall in the defect's cell, in our DFT code, with starts or steps proposed by the learned potential PET-MAD (240 atoms): 7,492 s on 32 vCPUs (AMD EPYC 9755).", "r²SCAN+rVV10 relaxations of the defect with the wall at one place, in our DFT code, with starts or steps proposed by the learned potential PET-MAD, 8 runs (239 atoms): 194 to 697 s each on 16 vCPUs (AMD EPYC, Intel Xeon).", "r²SCAN+rVV10 relaxations in our DFT code, where the defect's forms at the wall's places differed, from each other's: 6 s on 16 vCPUs (Intel Xeon).", "r²SCAN+rVV10 elastic bands of one step of the wall, in our DFT code, with starts or steps proposed by the learned potential PET-MAD, 5 runs (239 atoms): 1,443 to 4,734 s each on 16 vCPUs (AMD EPYC, Intel Xeon).", "r²SCAN+rVV10 elastic band in our DFT code, repeated with more images, with starts or steps proposed by the learned potential PET-MAD (239 atoms): 1,680 s on 16 vCPUs (AMD EPYC).", "r²SCAN+rVV10 single points in our DFT code, with a search for lower electronic states, 2 runs (239 to 240 atoms): 507 to 5,804 s each on 16 vCPUs (AMD EPYC, Intel Xeon).", "r²SCAN relaxation of the unit cell in our DFT code, with starts or steps proposed by the learned potential PET-MAD, and its Berry phases (4 atoms): 23 s on 8 vCPUs (AMD EPYC).", "r²SCAN single points in our DFT code, with a search for lower electronic states, 2 runs (239 to 240 atoms): 753 to 1,039 s each on 16 vCPUs (Intel Xeon).", "PBEsol relaxation of the unit cell in our DFT code, with starts or steps proposed by the learned potential PET-MAD, and its Berry phases (4 atoms): 19 s on 8 vCPUs (AMD EPYC).", "PBEsol single points in our DFT code, with a search for lower electronic states, 2 runs (239 to 240 atoms): 450 to 647 s each on 16 vCPUs (AMD EPYC, Intel Xeon).", "LDA relaxation of the unit cell in our DFT code, with starts or steps proposed by the learned potential PET-MAD, and its Berry phases (4 atoms): 22 s on 8 vCPUs (AMD EPYC).", "LDA single points in our DFT code, with a search for lower electronic states, 2 runs (239 to 240 atoms): 348 to 624 s each on 16 vCPUs (AMD EPYC).", "HSE06 relaxation of the unit cell in our DFT code, with starts or steps proposed by the learned potential PET-MAD (4 atoms): 25 s on 8 vCPUs (AMD EPYC).", "HSE06 single points in our DFT code, with a search for lower electronic states (240 atoms): 8,762 s on 32 vCPUs (Intel Xeon).", "HSE06 single points in our DFT code, with a search for lower electronic states (239 atoms): 357 s on one H100."]}